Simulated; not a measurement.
{"formula": "MnIn2TeO8", "space_group": "Cmmm", "property": "orbital make-up of the electronic states", "method": {"name": "r²SCAN+U (U = 1.7 eV on Mn), with Löwdin's projections of the states", "program": "our DFT code", "known_error": "In our tests on eleven compounds of Cr to Ni, VASP's U, which acts on other orbitals than our DFT code's, gave the d states 1 to 9 points more of the valence edge, in one made the lowest empty state another band's, and moved the d states' centre up by up to 0.4 eV and the anion's p down by up to 0.6 in the five where those were compared, while another choice of orbitals often changes a share by 10 to 60% of itself."}, "notes": ["Our DFT code projects the states on free atoms' orbitals, made orthogonal by Löwdin's method, and our own script averages over energy, so counts and shares are approximate.", "A shell's centre is the mean energy of the middle 80% of its filled states, over all its element's atoms, and its marks are the means around their 10% and 90% points. Its count includes its share of the bonds, so a formally empty shell has one too.", "What a shell has below the lowest energy that is counted, as in the 2s bands of N, O and F, is left out, so its count can be short.", "Energies are from the valence-band top, and states are counted down to −12 eV, or −17 for In 5s and Te 5s. A shell may have gaps between its marks, so its centre is a mean and needn't be a level. Weight in a distant band can pull a mark far out, and the centre too.", "The U lowers the filled states of the shell that it acts on and raises the empty ones, so these figures depend on its size.", "The shares of the highest filled and the lowest empty state are means over any states that are degenerate with them. Those within 0.3 eV can differ, since a flatter band nearby can outweigh that state.", "The rest of the states lies in shells that aren't named, such as most elements' outer s, or in no orbital, as between the atoms. Most metals' empty p shells aren't projected on, so their neighbours' counts and shares take in part of that weight.", "These states are calculated without spin–orbit coupling, which would split In 5p and Te 5p.", "The remaining notes are on the crystal's structure and ground state.", "In our tests on oxides, the gap in r²SCAN with a U missed measured ones by 0.5 eV on average, and was about as often too wide as too narrow.", "r²SCAN+U can choose the wrong magnetic order, or give one to a crystal that really has none."], "values": {"filled_shells": {"Mn 3d": {"electrons_per_atom": 4.7, "centre_eV": -4.02, "lower_mark_eV": -5.7, "upper_mark_eV": -1.6}, "In 5s": {"electrons_per_atom": 0.5, "centre_eV": -5.24, "lower_mark_eV": -7.3, "upper_mark_eV": -2.5}, "In 5p": {"electrons_per_atom": 0.7, "centre_eV": -3.71, "lower_mark_eV": -6.5, "upper_mark_eV": -1.4}, "Te 5s": {"electrons_per_atom": 0.7, "centre_eV": -9.89, "lower_mark_eV": -11.7, "upper_mark_eV": -8.5}, "Te 5p": {"electrons_per_atom": 1.2, "centre_eV": -5.8, "lower_mark_eV": -6.8, "upper_mark_eV": -3.8}, "O 2p": {"electrons_per_atom": 4.9, "centre_eV": -2.65, "lower_mark_eV": -5.8, "upper_mark_eV": -0.6}}, "shares_within_0.3_eV_of_the_valence_band_top_percent": {"O 2p": 91, "Mn 3d": 7, "In 5p": 1, "the rest": 2}, "shares_within_0.3_eV_of_the_conduction_band_bottom_percent": {"Mn 3d": 48, "O 2p": 42, "Te 5p": 3, "In 5p": 1, "the rest": 6}, "shares_of_the_highest_filled_state_percent": {"O 2p": 97, "Mn 3d": 2, "the rest": 1}, "shares_of_the_lowest_empty_state_percent": {"Mn 3d": 51, "O 2p": 36, "Te 5p": 4, "In 5p": 2, "the rest": 7}}, "structure": {"cell": {"a": 6.568, "b": 6.913, "c": 6.203}, "sites": [["Mn", "2a", 0, 0, 0], ["In", "4l", 0, 0.5, 0.2424], ["Te", "2d", 0, 0, 0.5], ["O", "4g", 0.2819, 0, 0], ["O", "4h", 0.2901, 0, 0.5], ["O", "8n", 0, 0.1774, 0.2545]], "relaxed_in": "r²SCAN+U (U = 1.7 eV on Mn)", "starting_structure": "a guess, made by putting other elements into a known structure and scaling its cell"}, "ground_state": {"method": "r²SCAN+U", "program": "our DFT code", "energy_above_hull_meV_per_atom": 94, "magnetic_order": "antiferromagnetic"}, "run_times": {"this_property": ["Our DFT code, r²SCAN+U single point with density of states (24 atoms, 96 k-points, 768-point k-mesh for the density of states, spin-polarised): 86 s on 16 vCPUs (AMD EPYC)."]}}